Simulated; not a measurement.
{"formula": "NdRh3B", "space_group": "Pm-3m", "property": "orbital make-up of the electronic states", "method": {"name": "r²SCAN, with Löwdin's projections of the states", "program": "our DFT code", "known_error": "In our tests on 61 crystals, our DFT code and VASP agreed within 0.05 eV on a centre and 1 point on a share nine times in ten, but another choice of orbitals often changes a share by 10 to 60% of itself, and typically moves a centre by 0.1 eV, or by 0.3 for an early metal's d and 0.7 for a metal's p."}, "notes": ["Our DFT code projects the states on free atoms' orbitals, made orthogonal by Löwdin's method, and our own script averages over energy, so counts and shares are approximate.", "A shell's centre is the mean energy of the middle 80% of its filled states, over all its element's atoms, and its marks are the means around their 10% and 90% points. Its count includes its share of the bonds, so a formally empty shell has one too.", "Energies are from the Fermi level, and states are counted down to −12 eV, or −17 for Nd 5d and B 2p. A shell may have gaps between its marks, so its centre is a mean and needn't be a level. Weight in a distant band can pull a mark far out, and the centre too.", "Densities of states are of both spins, and are converged to about 5%, except beside narrow peaks and in dips. Those at the Fermi level are averaged over about 0.1 eV, so beside a steep edge they take in its tail.", "The rest of the states lies in shells that aren't named, such as most elements' outer s, or in no orbital, as between the atoms. Most metals' empty p shells aren't projected on, so their neighbours' counts and shares take in part of that weight.", "The d shell of Nd is wide enough to take in part of the neighbours' states, so its weight in the filled states and at the Fermi level can be too high.", "The remaining notes are on the crystal's structure and ground state.", "Nd is calculated as trivalent, with its 4f electrons held in the core, so their moment and levels are left out. Its PAW file is pslibrary's, regenerated with an added f projector that was set by agreement with VASP."], "caution": "The crystal's structure or ground state is in some doubt; see the notes after the results.", "values": {"filled_shells": {"Nd 5d": {"electrons_per_atom": 2.1, "centre_eV": -2.65, "lower_mark_eV": -4.7, "upper_mark_eV": -0.9}, "Rh 4d": {"electrons_per_atom": 8.3, "centre_eV": -2.42, "lower_mark_eV": -4.7, "upper_mark_eV": -0.8}, "B 2p": {"electrons_per_atom": 2.4, "centre_eV": -4.16, "lower_mark_eV": -5.8, "upper_mark_eV": -1.2}}, "states_at_the_fermi_level_per_eV_per_atom": 0.55, "mean_states_per_eV_per_atom_in_ranges_from_the_fermi_level": {"−1.5 to 0 eV": 1.09, "−0.3 to 0 eV": 0.63, "0 to 0.3 eV": 0.44, "0 to 1.5 eV": 0.19}, "shares_at_the_fermi_level_percent": {"Rh 4d": 91, "Nd 5d": 3, "B 2p": 1, "the rest": 5}, "states_at_the_fermi_level_per_eV_per_atom_of_its_element": {"Nd 5d": 0.075, "Rh 4d": 0.83, "B 2p": 0.03}}, "structure": {"cell": {"a": 4.23}, "sites": [["Nd", "1a", 0, 0, 0], ["Rh", "3c", 0, 0.5, 0.5], ["B", "1b", 0.5, 0.5, 0.5]], "relaxed_in": "r²SCAN", "starting_structure": "a measured one from the Crystallography Open Database"}, "ground_state": {"method": "r²SCAN", "program": "our DFT code", "energy_above_hull_meV_per_atom": 0, "magnetic_order_without_4f_moments": "ferromagnetic", "kind_of_order_is_decided_in_this_method": false}, "notes_on_the_results": {"notes": ["Within 1.5 eV of the Fermi level the density of states, per eV and atom and averaged over about 0.1 eV, is highest (2.08) at −1.35 eV. Within 1.5 eV of the Fermi level it is lowest (0.044) at +0.65 eV.", "The remaining notes are on the crystal's structure and ground state.", "The magnetic order is undecided, since the lowest states are too close to rank with confidence. DFT often gives a metal weak moments, outside its 4f shells, that the real one lacks, so this one's may not be real."]}, "run_times": {"this_property": ["Our DFT code, r²SCAN single point with density of states (5 atoms, 9×9×9 k-mesh, 16×16×16 k-mesh for the density of states, spin-polarised): 24 s on 4 vCPUs (AMD EPYC)."]}}